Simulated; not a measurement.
{"formula": "LiSbO2", "space_group": "P2_1/c", "property": "relaxed structure and formation energy", "method": {"name": "r²SCAN+rVV10", "program": "dft", "known_error": "On layered crystals in our tests, it missed measured formation enthalpies by 0.08 eV per atom and volumes by 1.9% on average. Its competing phases and elements may have used any of our builds. Put on one zero, their energies agreed within 0.13 meV per atom in nine of ten, but about one magnetic run in fifty ended in another state."}, "notes": ["A learned potential took the relaxation's first steps, and DFT finished it. No distortion of lower symmetry was looked for, except any that an order of spins or orbitals brings, so the crystal may be unstable against one.", "The values with spin–orbit coupling rest on a further run, with no atom moved. All the others leave it out.", "The hull is built from a list of measured and predicted phases of these elements, in the same method. Most of those were relaxed by a learned potential and then loosely by DFT, which in a few left the potential's cell as it was.", "A label such as Li1 counts that element's sites, in the structure's order.", "The formation energy is relative to bcc Li, rhombohedral Sb and O₂ molecules.", "The gap in r²SCAN+rVV10 is typically 20 to 30% too narrow, by our tests."], "values": {"formation_energy_eV_per_atom": -1.774, "energy_above_hull_meV_per_atom": 7, "cohesive_energy_eV_per_atom": 4.3, "band_gap_eV": 3.46, "gap_is_direct": false, "least_direct_gap_eV": 3.62, "density_g_per_cm3": 4.51, "volume_Å3_per_atom": 14.79, "magnetic_order": "none", "formation_energy_with_spin_orbit_eV_per_atom": -1.767, "band_gap_with_spin_orbit_eV": 3.46, "least_direct_gap_with_spin_orbit_eV": 3.61, "dimensions_of_bonding": 2, "is_polar": false, "nearest_neighbours_Å": {"Sb–O": 1.89, "Li–O": 1.91}, "neighbours": {"Li1 and Li2": "4 O at 1.91 to 2.11 Å [LiO₄ tetrahedron, uneven bonds, angles 100 to 121°]", "Sb1 and Sb2": "3 O at 1.89 to 2.01 Å [SbO₃ trigonal pyramid]", "O1 and O4": "2 Sb at 2.01 Å and 1 Li at 2.11 Å", "O2 and O3": "1 Sb at 1.89 Å and 3 Li at 1.91 to 1.95 Å"}, "shortest_distances_of_other_pairs_Å": {"Li–Li": 2.9, "Li–Sb": 3.15, "Sb–Sb": 3.41}, "lowest_mixture_of_other_formulas": [{"formula": "LiSbO3", "space_group": "Pnna", "share_of_atoms": 0.5, "formation_energy_eV_per_atom": -1.908, "structure_is_from": "the Materials Project"}, {"formula": "Li3SbO4", "space_group": "P2/c", "share_of_atoms": 0.4, "formation_energy_eV_per_atom": -2.068, "structure_is_from": "the Materials Project"}, {"formula": "Sb", "share_of_atoms": 0.1}], "energy_above_that_mixture_meV_per_atom": 7}, "structure": {"cell": {"a": 4.866, "b": 17.654, "c": 5.507, "beta": 90.03}, "sites": [["Li", "4e", 0.2293, 0.2131, 0.4325], ["Li", "4e", 0.2705, 0.7132, 0.4057], ["Sb", "4e", 0.2482, 0.5981, 0.9536], ["Sb", "4e", 0.252, 0.0983, -0.0199], ["O", "4e", 0.1423, 0.6181, 0.607], ["O", "4e", 0.1677, 0.6963, 0.0708], ["O", "4e", 0.3324, 0.1964, 0.0976], ["O", "4e", 0.3576, 0.118, 0.6336]], "relaxed_in": "r²SCAN+rVV10", "before_relaxation": {"source": "a calculated one from the Materials Project", "space_group": "P2_1/c", "cell": {"a": 4.875, "b": 17.931, "c": 5.555, "beta": 90.1}, "sites": [["Li", "4e", 0.2335, 0.2134, 0.459], ["Li", "4e", 0.2664, 0.7135, 0.3771], ["Sb", "4e", 0.2455, 0.6003, 0.9253], ["Sb", "4e", 0.2554, 0.1005, 0.0051], ["O", "4e", 0.1389, 0.62, 0.5809], ["O", "4e", 0.1649, 0.6971, 0.043], ["O", "4e", 0.3351, 0.1971, 0.125], ["O", "4e", 0.3609, 0.1202, 0.6616]]}}, "notes_on_the_results": {"notes": ["Through its 4 O, each Li shares corners with 6 Li (Li–O–Li 97 to 105°) and 5 Sb. Through its 3 O, each Sb shares corners with 5 Li and 2 Sb (Sb–O–Sb 116°).", "The strongest bonds, judged by their lengths, form layers, and the shortest contact between those is Sb–O at 3.92 Å.", "Learned potentials relaxed some other structures of this formula and put them higher, and DFT didn't calculate them, so one may still be lower. The nearest are in space groups Ibam and C2/c, and are estimated to lie about 30 and 50 meV per atom higher.", "The relaxed crystal is itself among the listed phases, one from the Materials Project, and the Materials Project or the COD lists a sample in its space group.", "No moments survive from a start with parallel spins.", "The band gap is indirect, from a point near k = (0.01, 0, −0.32) to a point near k = (0.36, 0, −0.43). The least direct gap lies at a point near k = (0.33, 0.08, −0.46). Here k is in the reciprocal axes of the conventional cell."]}, "run_times": {"relaxation_and_ground_state": ["The learned potential PET-MAD, first guess at the structure, which DFT may not use (32 atoms): 14 s on 4 vCPUs (AMD EPYC).", "r²SCAN+rVV10 single point (32 atoms, 18 k-points, spin-polarised): 10 s on 16 vCPUs (AMD EPYC).", "r²SCAN+rVV10 single point (32 atoms, 12 k-points): 15 s on 4 vCPUs (AMD EPYC).", "r²SCAN+rVV10 relaxation, 3 runs (32 atoms): from 9 s (18 k-points, 2 steps) to 31 s (18 k-points, 13 steps) on 16 vCPUs (AMD EPYC), summing to 67 s.", "r²SCAN+rVV10 single point with band energies, 3 runs (32 atoms, 18 k-points): from 18 s (bands at 58 k-points) to 27 s (bands at 64 k-points) on 16 vCPUs (AMD EPYC), summing to 69 s.", "r²SCAN+rVV10+SOC single point with band energies (32 atoms, 12 k-points, bands at 16 k-points): 23 s on 16 vCPUs (AMD EPYC).", "Together these used 47 vCPU-minutes."]}}